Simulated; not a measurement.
{"formula": "Y4HfCo5", "space_group": "P4/mmm", "property": "magnetocrystalline anisotropy and orbital moments", "method": {"name": "r²SCAN with spin–orbit coupling, in the projected form, by second variation, summed by tetrahedra", "program": "dft", "known_error": "On 20 ferromagnetic metals in our tests, given their measured structures and orders, it had the measured easy direction for 16 and the anisotropy constant within a factor of two for 10, but another order can reverse its sign. r²SCAN has no unique form for spins that can tilt. On 60 random magnets with small cells, in the DFT code but with smearing, older PAW data and coarser k-meshes, the spin–orbit part in its multicollinear form, which we trust less, differed from the projected form's by a median of 21%, and had the other sign for 6. In the projected form, second variation came within 10% of self-consistent runs for 56 of the 58 of those that had both."}, "notes": ["With so heavy an element, second variation can be a third off a self-consistent result.", "The anisotropy is for 0 K, and includes the dipolar energy. We haven't tested the orbital moments against measurements.", "The remaining notes are on the crystal's structure and ground state.", "r²SCAN puts the magnetic metals Cr, Fe and Co too low in energy beside many of their compounds, so one that has been made can seem unstable, most of all where that element is among its competing phases.", "r²SCAN can give a metal moments that are too large, or that the real one lacks, and can choose the wrong order."], "values": {"anisotropy_constant_MJ_per_m3": -0.31, "anisotropy_energy_meV_per_magnetic_atom": -0.071, "easy_plane_at_right_angles_to": "c", "direction_is_clear_of_the_k_point_error": true, "orbital_moments_μB": {"spins along c": {"Y1": -0.007, "Y2": -0.012, "Co1": 0.049, "Co2": 0.061, "Co3": 0.05}, "spins along a": {"Y1": -0.011, "Y2": -0.011, "Co1": 0.05, "Co2": 0.058, "Co3": 0.051}}}, "structure": {"cell": {"a": 3.324, "c": 16.817}, "sites": [["Y", "2g", 0, 0, 0.1962], ["Y", "2g", 0, 0, 0.3986], ["Hf", "1a", 0, 0, 0], ["Co", "1d", 0.5, 0.5, 0.5], ["Co", "2h", 0.5, 0.5, 0.0835], ["Co", "2h", 0.5, 0.5, 0.2956]], "relaxed_in": "r²SCAN", "starting_structure": "a guess, made by putting other elements into a known structure and scaling its cell"}, "ground_state": {"method": "r²SCAN", "program": "dft", "energy_above_hull_meV_per_atom": 30, "magnetic_order": "antiferromagnetic"}, "notes_on_the_results": {"notes": ["In the calculated order, spins are opposed in all of the Co2–Co2 pairs at 2.81 Å and in none of the Co1–Co1 pairs at 3.32 Å. An element's sites are numbered as they come in the structure. The real crystal's pattern can be another.", "Spin–orbit coupling is added to the collinear state by second variation. In r²SCAN the spin moments within atomic spheres are Y1 ±0.25, Y2 ±0.31, Co1 ±1.31, Co2 ±1.44, Co3 ±1.33 μB. The magnetic atoms are taken to be those of Co1, Co2 and Co3.", "The spins lie in the plane at right angles to c. Along c they cost 0.071 meV per magnetic atom more, so K = −0.308 MJ/m³, to within about 0.073 from the k-points and how they are summed.", "In meV per magnetic atom, the energy along a less that along c is made of −0.0312 from spin–orbit coupling in second variation with smearing, −0.0339 from removing the smearing and −0.0064 from the dipolar fields between the atoms (without a sample's shape). Half the change in each element's spin–orbit energy is Y +0.0017, Hf −0.0498, Co +0.0233. That splits what two elements cause together equally between them, and would add up to the first part if second order were exact. The shares leave out what removing the smearing adds, so they are at best a rough guide to which element causes the anisotropy.", "Orbital moments are means over a site's atoms, projected on orthogonalised (Löwdin) atomic orbitals, in second variation, and positive where parallel to the atom's spin.", "The dipolar part is summed over the spin density of the run without spin–orbit coupling. It leaves out each atom's field on itself, taking an atom to be all the points that lie nearest to it.", "In its projected form, r²SCAN sees the spin density only along the direction that is being tested, so a tilt of the spins away from that direction has no exchange field.", "The finest k-mesh has 4,374 points. The directions' energies are summed on it by tetrahedra, which have no smearing but converge more slowly with the k-mesh. The density, the spin and orbital moments and the elements' shares have a Gaussian smearing of 0.1 eV. The PAW data and the cutoff, of 561 eV, are the defaults of the DFT code."]}, "run_times": {"this_property": ["r²SCAN single point (20 atoms, 162 k-points, spin-polarised): 1.9 min on 8 vCPUs (Intel Xeon).", "NumPy and SciPy, dipolar sum over the spin density: 17 s on 8 vCPUs (Intel Xeon).", "r²SCAN single point with force-theorem magnetic anisotropy, continued from the converged state, 3 runs (20 atoms, 162 k-points, spin-polarised): from 4.7 min to 21 min (4,374-point k-mesh for the non-self-consistent bands) on 8 vCPUs (Intel Xeon), summing to 38 min.", "Together these used 5.4 vCPU-hours."]}}